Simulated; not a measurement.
{"formula": "NiAu4Zn2", "space_group": "I4/mmm", "property": "Bader charges", "method": {"name": "r²SCAN, with Bader's analysis of the density", "program": "our DFT code", "known_error": "In our tests on over 100 crystals, our DFT code's and VASP's mean charges of an element differed by 0.01 e in the median, and by about 0.3 e at most, in perchlorates, where our DFT code's match a calculation with all the electrons."}, "notes": ["A Bader charge is not an oxidation state: in a salt it's usually smaller, and in an alloy it also counts how the atoms share the space.", "Our own script averages the atoms' charges, and gives any maximum of the density on a bond between two like atoms of a non-metal or metalloid to those atoms.", "Electrons between the atoms, as in an electride, count as an atom's unless the density has a maximum there.", "The values leave out spin–orbit coupling."], "values": {"mean_charges_e": {"Ni": 0.2, "Au": -0.37, "Zn": 0.64}, "mean_basin_volumes_Å3": {"Ni": 11.4, "Au": 20.0, "Zn": 11.7}}, "structure": {"cell": {"a": 5.533, "c": 7.512}, "sites": [["Ni", "2a", 0, 0, 0], ["Au", "8f", 0.25, 0.25, 0.25], ["Zn", "4c", 0, 0.5, 0]], "relaxed_in": "r²SCAN", "starting_structure": "a calculated one from the Alexandria database"}, "ground_state": {"method": "r²SCAN", "program": "our DFT code", "energy_above_hull_meV_per_atom": 23, "magnetic_order": "none"}, "run_times": {"this_property": ["Our DFT code, r²SCAN single point with Bader charges (7 atoms, 9×9×9 k-mesh): 19 s on 4 vCPUs (AMD EPYC)."]}}